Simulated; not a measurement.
{"formula": "CaV2O4", "space_group": "C222_1", "property": "infrared spectrum", "method": {"name": "r²SCAN+U (U = 1 eV on V), from the harmonic vibrations at Γ and the Born charges, with those charges from Berry phases, and with the electronic permittivity in HSE06", "program": "dft", "known_error": "In our tests of r²SCAN on 200 measured infrared and Raman lines of 41 crystals, half of the frequencies were within 1.6% and nine in ten within 7%, soft ones worst, but no intensity was compared with a measurement; none of those tests was on a magnet."}, "notes": ["In our tests HSE06's electronic permittivity was 5% below the measured one in MnO, and 7 to 25% below PBEsol+U's in four oxides.", "By symmetry, the optical modes are 9A, seen in Raman spectra alone; and 11B1 + 9B2 + 10B3, seen in both Raman and infrared spectra.", "Only a few kinds of bond are examined in naming a mode's motion, so it may also stretch others.", "The magnetic order has less symmetry than the atoms, and the modes are averaged over its domains, so any splitting that it causes is left out.", "The lines are at their harmonic, transverse frequencies. Stability away from Γ wasn't calculated. Intensities are areas, averaged over directions and for a mole of the formula as it's written. A relative one has the largest as 100, and is null where symmetry forbids the line. Brackets give the direction of the field that is absorbed. Only the main shares of the kinetic energy are given.", "The remaining notes are on the crystal's structure and ground state.", "In our tests on oxides, the gap in r²SCAN with a U missed measured ones by 0.5 eV on average, and was about as often too wide as too narrow.", "r²SCAN+U can choose the wrong magnetic order, or give one to a crystal that really has none.", "With a U, an order of the d orbitals can distort a crystal far more than it really does."], "caution": "Some of these results are doubtful; see the notes after them.", "structure": {"cell": {"a": 3.031, "b": 9.789, "c": 9.98}, "sites": [["Ca", "4b", 0, 0.1142, 0.25], ["V", "8c", 0.0014, 0.3678, 0.0687], ["O", "4a", 0.9737, 0, 0], ["O", "4b", 0, 0.4363, 0.25], ["O", "8c", 0.0108, 0.2686, 0.8929]], "relaxed_in": "r²SCAN+U (U = 1 eV on V)", "starting_structure": "a calculated one from the Open Quantum Materials Database"}, "values": {"infrared_active_lines": 30, "strongest_line_cm-1": 389, "its_intensity_km_per_mol": 1529, "total_intensity_km_per_mol": 6432, "highest_polar_longitudinal_frequency_cm-1": 724, "lines": [{"frequency_cm-1": 110, "symmetry": "B1 (∥ c)", "relative_intensity": 2, "raman_active": true, "kinetic_energy": "V 50%, O 38%"}, {"frequency_cm-1": 116, "symmetry": "A", "relative_intensity": null, "raman_active": true, "kinetic_energy": "V 76%, O 24%"}, {"frequency_cm-1": 162, "symmetry": "B1 (∥ c)", "relative_intensity": 0, "raman_active": true, "kinetic_energy": "Ca 58%, V 22%, O 20%"}, {"frequency_cm-1": 185, "symmetry": "A", "relative_intensity": null, "raman_active": true, "kinetic_energy": "Ca 64%, V 20%, O 16%"}, {"frequency_cm-1": 207, "symmetry": "B2 (∥ b)", "relative_intensity": 7, "raman_active": true, "kinetic_energy": "V 84%, O 15%"}, {"frequency_cm-1": 208, "symmetry": "B3 (∥ a)", "relative_intensity": 0, "raman_active": true, "kinetic_energy": "Ca 67%, V 29%"}, {"frequency_cm-1": 218, "symmetry": "B1 (∥ c)", "relative_intensity": 5, "raman_active": true, "kinetic_energy": "V 52%, Ca 39%"}, {"frequency_cm-1": 226, "symmetry": "B3 (∥ a)", "relative_intensity": 0, "raman_active": true, "kinetic_energy": "Ca 79%, V 18%"}, {"frequency_cm-1": 227, "symmetry": "B2 (∥ b)", "relative_intensity": 0, "raman_active": true, "kinetic_energy": "V 49%, O 41%"}, {"frequency_cm-1": 237, "symmetry": "B1 (∥ c)", "relative_intensity": 12, "raman_active": true, "kinetic_energy": "V 44%, Ca 40%, O 16%"}, {"frequency_cm-1": 252, "symmetry": "B3 (∥ a)", "relative_intensity": 0, "raman_active": true, "kinetic_energy": "V 71%, Ca 17%"}, {"frequency_cm-1": 277, "symmetry": "B2 (∥ b)", "relative_intensity": 6, "raman_active": true, "kinetic_energy": "Ca 46%, V 31%, O 23%"}, {"frequency_cm-1": 327, "symmetry": "A", "relative_intensity": null, "raman_active": true, "kinetic_energy": "V 91%"}, {"frequency_cm-1": 330, "symmetry": "B2 (∥ b)", "relative_intensity": 2, "raman_active": true, "kinetic_energy": "O 66%, Ca 23%"}, {"frequency_cm-1": 340, "symmetry": "B1 (∥ c)", "relative_intensity": 0, "raman_active": true, "kinetic_energy": "O 64%, V 19%, Ca 16%"}, {"frequency_cm-1": 346, "symmetry": "B3 (∥ a)", "relative_intensity": 5, "raman_active": true, "kinetic_energy": "V 78%, O 17%"}, {"frequency_cm-1": 353, "symmetry": "A", "relative_intensity": null, "raman_active": true, "kinetic_energy": "O 66%, Ca 25%"}, {"frequency_cm-1": 356, "symmetry": "B1 (∥ c)", "relative_intensity": 0, "raman_active": true, "kinetic_energy": "O 83%"}, {"frequency_cm-1": 359, "symmetry": "B3 (∥ a)", "relative_intensity": 12, "raman_active": true, "kinetic_energy": "O 86%"}, {"frequency_cm-1": 389, "symmetry": "B2 (∥ b)", "relative_intensity": 100, "raman_active": true, "kinetic_energy": "O 66%, V 33%", "motion": "stretches V–O"}, {"frequency_cm-1": 406, "symmetry": "A", "relative_intensity": null, "raman_active": true, "kinetic_energy": "V 58%, O 34%"}, {"frequency_cm-1": 415, "symmetry": "B3 (∥ a)", "relative_intensity": 91, "raman_active": true, "kinetic_energy": "O 81%, V 18%", "motion": "stretches V–O"}, {"frequency_cm-1": 423, "symmetry": "B1 (∥ c)", "relative_intensity": 6, "raman_active": true, "kinetic_energy": "O 86%", "motion": "stretches V–O"}, {"frequency_cm-1": 423, "symmetry": "A", "relative_intensity": null, "raman_active": true, "kinetic_energy": "O 68%, V 32%", "motion": "stretches V–O"}, {"frequency_cm-1": 435, "symmetry": "B3 (∥ a)", "relative_intensity": 17, "raman_active": true, "kinetic_energy": "O 92%", "motion": "stretches V–O"}, {"frequency_cm-1": 445, "symmetry": "B1 (∥ c)", "relative_intensity": 67, "raman_active": true, "kinetic_energy": "O 69%, V 31%", "motion": "stretches V–O"}, {"frequency_cm-1": 450, "symmetry": "B2 (∥ b)", "relative_intensity": 13, "raman_active": true, "kinetic_energy": "O 97%", "motion": "stretches V–O"}, {"frequency_cm-1": 460, "symmetry": "A", "relative_intensity": null, "raman_active": true, "kinetic_energy": "O 92%", "motion": "stretches V–O"}, {"frequency_cm-1": 466, "symmetry": "B3 (∥ a)", "relative_intensity": 3, "raman_active": true, "kinetic_energy": "O 94%", "motion": "stretches V–O"}, {"frequency_cm-1": 472, "symmetry": "B2 (∥ b)", "relative_intensity": 0, "raman_active": true, "kinetic_energy": "O 94%", "motion": "stretches V–O"}, {"frequency_cm-1": 473, "symmetry": "B1 (∥ c)", "relative_intensity": 19, "raman_active": true, "kinetic_energy": "O 91%", "motion": "stretches V–O"}, {"frequency_cm-1": 484, "symmetry": "A", "relative_intensity": null, "raman_active": true, "kinetic_energy": "O 98%", "motion": "stretches V–O"}, {"frequency_cm-1": 510, "symmetry": "B3 (∥ a)", "relative_intensity": 0, "raman_active": true, "kinetic_energy": "O 90%", "motion": "stretches V–O"}, {"frequency_cm-1": 511, "symmetry": "B1 (∥ c)", "relative_intensity": 45, "raman_active": true, "kinetic_energy": "O 92%", "motion": "stretches V–O"}, {"frequency_cm-1": 559, "symmetry": "B2 (∥ b)", "relative_intensity": 2, "raman_active": true, "kinetic_energy": "O 94%", "motion": "stretches V–O"}, {"frequency_cm-1": 582, "symmetry": "A", "relative_intensity": null, "raman_active": true, "kinetic_energy": "O 95%"}, {"frequency_cm-1": 609, "symmetry": "B1 (∥ c)", "relative_intensity": 3, "raman_active": true, "kinetic_energy": "O 99%", "motion": "stretches V–O"}, {"frequency_cm-1": 636, "symmetry": "B3 (∥ a)", "relative_intensity": 0, "raman_active": true, "kinetic_energy": "O 89%", "motion": "stretches V–O"}, {"frequency_cm-1": 644, "symmetry": "B2 (∥ b)", "relative_intensity": 0, "raman_active": true, "kinetic_energy": "O 74%, V 26%", "motion": "stretches V–O"}]}, "ground_state": {"method": "r²SCAN+U", "program": "dft", "energy_above_hull_meV_per_atom": 9, "magnetic_order": "antiferromagnetic"}, "notes_on_the_results": {"notes": ["The second strongest line, at 415 cm⁻¹, is 91% as strong as the strongest, so a small error could make them change places.", "The Born charges, as means over directions and each element's atoms, are 2.56 for Ca, 3.51 for V and −2.39 for O. A line's dipole needn't follow from the mean Born charges, since their principal values run from 2.54 to 4.22 for V and from −3.20 to −1.32 for O.", "The remaining notes are on the crystal's structure and ground state.", "The crystal's relaxation began in space group Cmcm with 14 atoms in the primitive cell, and didn't keep that symmetry.", "The crystal lies 9 meV per atom above another structure of this formula, one from the Materials Project in space group P2_1/c."]}, "run_times": {"this_property": ["r²SCAN+U finite-difference Γ-point phonons with their ground state (28 atoms, 90 k-points, spin-polarised): 47 min on 16 vCPUs (AMD EPYC).", "r²SCAN+U single point with Berry-phase polarisation, 43 runs (28 atoms, 192 k-points, spin-polarised): 71 s to 5.5 min each on 16 vCPUs, summing to 86 min.", "HSE06 single point (28 atoms, 40 k-points, spin-polarised): 18 min on 16 vCPUs (AMD EPYC).", "HSE06 DFPT permittivity and Born charges with their ground state (28 atoms, 40 k-points, further k-points of its own for the field's response, spin-polarised): 12 min on 32 vCPUs (AMD EPYC).", "Together these used 47 vCPU-hours."]}}